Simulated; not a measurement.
{"formula": "MnFe2AuN", "space_group": "P4/mmm", "property": "Mössbauer parameters", "of": {"nucleus": "197Au"}, "method": {"name": "r²SCAN", "program": "dft", "known_error": "Those of linear gold(I) were 11 to 38% too small, and those of square-planar gold(III) up to 1.9 mm/s off, most of all where the measured one is near zero. These runs use the DFT code's usual PAW data, as the ground state did."}, "notes": ["The hyperfine field rests on the calculated magnetic order, leaves out its orbital and dipolar parts, which can be as large, and isn't given as a value. It has hardly been tested at this nucleus, and may be several times off.", "Spin–orbit coupling is left out, which can move the gradients at and beside Au. In our tests it moved some heavy elements' by next to nothing, and Bi's in Bi₂Se₃ by over half.", "The gradients are those of the magnetic state, whose order, uneven filling of the orbitals or slight distortion can give a site a gradient or an asymmetry that the structure's symmetry forbids.", "The line was fitted to shifts from −1.47 to +2.45 mm/s, so one outside that range may be further off.", "The remaining notes are on the crystal's structure and ground state.", "r²SCAN can give a metal moments that are too large, or that the real one lacks, and can choose the wrong order."], "values": {"sites": {"Au": {"isomer_shift_mm_per_s": null, "quadrupole_splitting_mm_per_s": -0.09, "Vzz_1e21_V_per_m2": -0.86, "asymmetry": 0, "Vzz_axis": "along c", "contact_hyperfine_field_T": null}}}, "structure": {"cell": {"a": 3.85, "c": 4.076}, "sites": [["Mn", "1a", 0, 0, 0], ["Fe", "2e", 0, 0.5, 0.5], ["Au", "1c", 0.5, 0.5, 0], ["N", "1b", 0, 0, 0.5]], "relaxed_in": "r²SCAN", "starting_structure": "a calculated one from the Open Quantum Materials Database"}, "ground_state": {"method": "r²SCAN", "program": "dft", "energy_above_hull_meV_per_atom": 34, "magnetic_order": "ferromagnetic"}, "notes_on_the_results": {"notes": ["The parameters are for atoms at rest. Velocities are for the γ ray of 77.3 keV. The splitting has the sign of eQVzz, for the ground level's tabulated quadrupole moment Q of +547 mb (Stone, IAEA, INDC(NDS)-0833, 2021).", "At Au the isomer shift comes out as +2.94 mm/s.", "At Au, a coarser mesh of k-points changes the quadrupole splitting by 0.01 mm/s.", "At Au the calculation gives a contact hyperfine field of −279.6 T, counted as positive along the crystal's net spin moment.", "By Löwdin's projections in the DFT code, Au's d orbitals hold 9.68 electrons, and dxy + dx²−y² − (dxz + dyz)/2 − dz² is −0.01, with z along the axis of Vzz. These counts move charge from anions to cations, so they compare only between sites with like neighbours, and to about 0.03 electron. A positive imbalance makes Vzz more positive, but uneven p orbitals, which aren't counted, often outweigh it.", "The isomer shift is against a source in Pt, from the density at the nucleus by a straight line that is fitted to the measured shifts of 12 sites. It misses those by nearly a fifth of their range, so the shift isn't given as a value."]}, "run_times": {"this_property": ["r²SCAN single point with electric field gradients (5 atoms, 6,300 k-points, spin-polarised): 84 s on 4 vCPUs (Intel Xeon).", "r²SCAN single point with electric field gradients on a coarser k-mesh as a check (5 atoms, 3,042 k-points, spin-polarised): 2.0 min on 4 vCPUs (Intel Xeon).", "r²SCAN single point (5 atoms, 1,458 k-points, spin-polarised): 50 s on 4 vCPUs (AMD EPYC).", "Together these used 17 vCPU-minutes."]}}